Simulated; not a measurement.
{"formula": "AgSbCl4", "space_group": "C2/c", "property": "band gap", "method": {"name": "HSE06, without phonons or spin–orbit coupling, but for the values that name the coupling", "program": "dft", "known_error": "In our tests on 80 compounds of Cu or Ag, HSE06 missed the measured gap by 0.35 eV on average, and was usually too narrow."}, "notes": ["HSE06's band edges were sought on its k-mesh, at points where the ground state's bands lie at or near their edges, and where its own levels pointed to a narrower gap. So a place that symmetry doesn't fix is usually taken from those bands, and is only rough.", "The change that spin–orbit coupling makes to the gap is from HSE06 made self-consistent with it.", "Coordinates of k are in the reciprocal axes of the conventional cell."], "structure": {"cell": {"a": 7.936, "b": 14.75, "c": 6.669, "beta": 126.6}, "sites": [["Ag", "4e", 0, 0.1607, 0.25], ["Sb", "4e", 0, 0.669, 0.25], ["Cl", "8f", 0.2233, 0.3142, 0.2472], ["Cl", "8f", 0.2403, 0.443, 0.7834]], "relaxed_in": "r²SCAN+rVV10", "starting_structure": "a calculated one from the Alexandria database"}, "values": {"band_gap_eV": 3.43, "gap_type": "indirect", "valence_top_at": "zone-boundary point k = (0, 1, 0)", "conduction_bottom_at": "near k = (0.14, 1, −0.31)", "least_direct_gap_eV": 3.64, "least_direct_gap_at": "zone-boundary point k = (0, 1, 0)", "band_gap_with_spin_orbit_eV": 3.32, "least_direct_gap_with_spin_orbit_eV": 3.49}, "ground_state": {"method": "r²SCAN+rVV10", "program": "dft", "energy_above_hull_meV_per_atom": 43, "band_gap_eV": 2.74, "band_gap_with_spin_orbit_eV": 2.63, "magnetic_order": "none"}, "run_times": {"this_property": ["HSE06 single point with band energies, 2 runs (12 atoms): 13 s (20 k-points, bands at 2 k-points) and 20 s (36 k-points, bands at 6 k-points) on 16 vCPUs (Intel Xeon).", "HSE06+SOC single point with band energies (12 atoms, 20 k-points, bands at 2 k-points): 2.5 min on 16 vCPUs (Intel Xeon).", "Together these used 49 vCPU-minutes."]}}